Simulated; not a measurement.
{"formula": "Fr2YbAgF6", "space_group": "Fm-3m", "property": "electric field gradients and quadrupole couplings", "method": {"name": "r²SCAN", "program": "dft", "known_error": "In our tests on 74 crystals, none a known magnet or with a U, 83 quadrupole couplings lay typically 10% from the measured ones, but small ones can be far off, and in four salts with nearly degenerate d orbitals Fe's Mössbauer splittings were mostly 1.6 to 3 times too large."}, "notes": ["The gradients are for atoms at rest. Vzz is the tensor's principal value of largest size.", "Spin–orbit coupling is left out, which can move the gradients at and beside Yb. In our tests it moved some heavy elements' by next to nothing, and Bi's in Bi₂Se₃ by over half.", "We haven't compared a gradient at Fr with measurement, so the known error doesn't cover it.", "The gradients are those of the magnetic state, whose order, uneven filling of the orbitals or slight distortion can give a site a gradient or an asymmetry that the structure's symmetry forbids. Where it makes a site's atoms differ, the largest is given.", "The remaining notes are on the crystal's structure and ground state.", "r²SCAN binds trivalent Yb too weakly, by about 0.6 eV for each Yb atom beyond its usual error, and divalent YbCl₂ by 0.4, in our tests against measurement. It also puts Yb's filled 4f levels too high, which narrows the gap of a compound of divalent Yb or closes it.", "Beside the open 4f shell of trivalent Ce, Eu or Yb, the gap in r²SCAN usually opens at the 4f levels, and was 4 to 8 times too narrow in our tests on five oxides.", "r²SCAN can choose the wrong magnetic order, or give one to a crystal that really has none."], "caution": "Some of these results are doubtful; see the notes after them.", "structure": {"cell": {"a": 9.234}, "sites": [["Fr", "8c", 0.25, 0.25, 0.25], ["Ag", "4a", 0, 0, 0], ["Yb", "4b", 0.5, 0.5, 0.5], ["F", "24e", 0.2676, 0, 0]], "relaxed_in": "r²SCAN", "starting_structure": "a guess, made by putting other elements into another crystal's structure, with its cell estimated from like compounds, by learned potentials and a fit to DFT's volumes"}, "values": {"sites": {"Fr": {"Vzz_1e21_V_per_m2": 1.01, "asymmetry": 0.95}, "Ag": {"Vzz_1e21_V_per_m2": -0.2, "asymmetry": 0.59}, "Yb": {"Vzz_1e21_V_per_m2": null}, "F": {"Vzz_1e21_V_per_m2": 3.77, "asymmetry": 0.05, "Vzz_axis": "along ⟨100⟩ (towards a neighbouring Yb)"}}}, "ground_state": {"method": "r²SCAN", "program": "dft", "energy_above_hull_meV_per_atom": null, "magnetic_order": "ferromagnetic", "kind_of_order_is_decided_in_this_method": false}, "notes_on_the_results": {"notes": ["In 10²¹ V/m², Vzz comes out as −0.73 (asymmetry 0.25) at Yb. That isn't given as a value, since the f shell may be partly filled, and this calculation can't be relied on for which of its orbitals are filled.", "Among the atoms of F, Vzz lies along 6 different directions.", "By Löwdin's projections, F's p orbital along the axis of Vzz holds 1.88 electrons, and the two across it 1.91 each on average. These counts move charge from anions to cations, so they compare only between sites with like neighbours, and to about 0.03 electron. In our tests an imbalance of under 0.2 electron followed the gradient poorly.", "Where the asymmetry is near 1, Vzz's sign and axis say little.", "The remaining notes are on the crystal's structure and ground state.", "The magnetic order is undecided, since the lowest states are too close to rank with confidence.", "An order of the f orbitals shifts atoms by up to 0.02 Å, which is averaged out in the structure that is given.", "The f electrons can settle in several states here, and a plain start needn't reach the lowest. So after a first relaxation and search of the magnetic orders, the DFT code searched for it, on coarse settings and with no symmetry imposed. The r²SCAN structure and order were then found again, starting from that search's orbitals, which may have less symmetry than the structure that is given. A lower state may still exist, as in a larger cell. The crystal isn't compared with competing phases, since their orbitals weren't searched in that way. The ground state wasn't run with spin–orbit coupling, since such a run can't be started from chosen orbitals here."]}, "run_times": {"this_property": ["r²SCAN single point with electric field gradients (20 atoms, 96 k-points, spin-polarised): 7.8 min on 4 vCPUs (Intel Xeon).", "r²SCAN single point (20 atoms, 96 k-points, spin-polarised): 7.1 min on 4 vCPUs (Intel Xeon).", "Together these used 60 vCPU-minutes."]}}